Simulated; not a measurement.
{"formula": "InBr2", "space_group": "Pnna", "property": "Bader charges", "method": {"name": "r²SCAN+rVV10, with Bader's analysis of the density", "program": "our DFT code", "known_error": "In our tests on over 100 crystals, our DFT code's and VASP's mean charges of an element differed by 0.01 e in the median, and by about 0.3 e at most, in perchlorates, where our DFT code's match a calculation with all the electrons."}, "notes": ["Sites are numbered by element in the order of the structure's list, and are given only where an element's atoms differ by 0.05 e or more.", "A Bader charge is not an oxidation state: in a salt it's usually smaller, and in an alloy it also counts how the atoms share the space.", "Our own script averages the atoms' charges, and gives any maximum of the density on a bond between two like atoms of a non-metal or metalloid to those atoms.", "The remaining notes are on the crystal's structure and ground state.", "The gap of a halide in r²SCAN+rVV10 is typically 25 to 35% too narrow, by our tests."], "structure": {"cell": {"a": 7.909, "b": 10.144, "c": 10.335}, "sites": [["In", "4c", 0.25, 0, 0.1809], ["In", "4d", 0.6742, 0.25, 0.25], ["Br", "8e", 0.0031, 0.5498, 0.8218], ["Br", "8e", 0.1528, 0.6919, 0.4556]], "relaxed_in": "r²SCAN+rVV10", "starting_structure": "a calculated one from the Materials Project"}, "values": {"mean_charges_e": {"In": 1.11, "Br": -0.56}, "charges_of_unlike_sites_e": {"In1": 1.46, "In2": 0.77}, "mean_basin_volumes_Å3": {"In": 24.4, "Br": 39.3}}, "ground_state": {"method": "r²SCAN+rVV10", "program": "our DFT code", "energy_above_hull_meV_per_atom": 29, "magnetic_order": "none"}, "run_times": {"this_property": ["Our DFT code, r²SCAN+rVV10 single point with Bader charges (24 atoms, 54 k-points): 23 s on 16 vCPUs (AMD EPYC)."]}}